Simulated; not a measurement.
{"formula": "Pr3Mn4Sn4", "space_group": "Immm", "property": "altermagnetism and spin splitting", "method": {"name": "r²SCAN", "program": "our DFT code", "known_error": "Its classing of a given order agreed with a second analysis for all 137 antiferromagnets in our tests, so it is as sure as the calculated order and structure."}, "notes": ["The class leaves out the moments of the 4f electrons that are held in the core, and so holds only while those have no order of their own.", "The values leave out spin–orbit coupling.", "The remaining notes are on the crystal's structure and ground state.", "Pr is calculated as trivalent, with its 4f electrons held in the core, so their moment and levels are left out. Its PAW file is pslibrary's, regenerated with an added f projector that was set by agreement with VASP.", "The ground state's values with spin–orbit coupling are our DFT code's without it, plus the changes that VASP finds in r²SCAN, since our DFT code can't add it with our PAW files that hold 4f electrons in the core.", "r²SCAN can give a metal moments that are too large, or that the real one lacks, and can choose the wrong order.", "r²SCAN's large moments on Mn made several metals' volumes over 5% too large in our tests."], "values": {"is_altermagnet_without_4f_moments": false, "largest_spin_moment_within_a_sphere_without_4f_moments_μB": 4.02, "best_other_order_less_best_altermagnet_meV_per_magnetic_atom": -106}, "structure": {"cell": {"a": 4.642, "b": 7.534, "c": 15.182}, "sites": [["Pr", "2a", 0, 0, 0], ["Pr", "4j", 0.5, 0, 0.3742], ["Mn", "8l", 0, 0.3137, 0.3266], ["Sn", "4h", 0, 0.196, 0.5], ["Sn", "4i", 0, 0, 0.2177]], "relaxed_in": "r²SCAN", "starting_structure": "a calculated one from the Materials Project"}, "ground_state": {"method": "r²SCAN", "program": "our DFT code", "energy_above_hull_meV_per_atom": 0, "magnetic_order_without_4f_moments": "antiferromagnetic"}, "notes_on_the_results": {"notes": ["In the calculated order, spins are parallel out to 2.81 Å, and opposed in all of the Mn–Mn pairs at 3.42 Å and in none at 4.64 Å. The real crystal's pattern can be another.", "It isn't an altermagnet, since an inversion takes one spin's atoms to the other's, which makes the two spins' bands the same at every k-point. Of the orders that were searched, the best altermagnet lies 106 meV per Mn higher. That compares the best order of each sort on the structure and k-points of the search's rougher runs, and so leaves out what each gains by relaxing."]}}